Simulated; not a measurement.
{"formula": "Mg3BN3", "space_group": "P6_3/m", "property": "band gap", "method": {"name": "HSE06, without phonons or spin–orbit coupling, but for the values that name the coupling", "program": "dft", "known_error": "In our tests on 150 semiconductors to which it gave 1 to 4 eV, HSE06 missed the measured gap by 0.3 eV on average, and was up to about 1 eV too narrow in ionic ones."}, "notes": ["HSE06's band edges were sought on its k-mesh, at points where the ground state's bands lie at or near their edges, and where its own levels pointed to a narrower gap. So a place that symmetry doesn't fix is usually taken from those bands, and is only rough.", "Coordinates of k are in the reciprocal axes of the conventional cell."], "structure": {"cell": {"a": 6.036, "c": 4.474}, "sites": [["Mg", "6h", 0.3537, 0.0777, 0.25], ["B", "2c", "1/3", "2/3", 0.25], ["N", "6h", 0.0981, 0.6915, 0.25]], "relaxed_in": "r²SCAN", "starting_structure": "a calculated one from the Alexandria database"}, "values": {"band_gap_eV": 3.2, "gap_type": "indirect", "valence_top_at": "near k = (0.33, 0.33, 0.33)", "conduction_bottom_at": "Γ", "least_direct_gap_eV": 3.77, "least_direct_gap_at": "Γ", "band_gap_with_spin_orbit_eV": 3.2}, "ground_state": {"method": "r²SCAN", "program": "dft", "energy_above_hull_meV_per_atom": 40, "band_gap_eV": 2.59, "magnetic_order": "none"}, "notes_on_the_results": {"notes": ["Spin–orbit coupling doesn't change the gap in r²SCAN on this structure, and so is taken not to change HSE06's.", "The remaining notes are on the crystal's structure and ground state.", "Another structure of this formula, a measured one (COD 1511235) in space group P6_3/mmc, lies 24 meV per atom below the crystal."]}, "run_times": {"this_property": ["HSE06 single point with band energies (14 atoms, 80 k-points, bands at 5 k-points): 16 s on 16 vCPUs (AMD EPYC).", "r²SCAN+SOC single point with band energies (14 atoms, 80 k-points, with a search for the band edges over many further k-points): 6 s on 16 vCPUs (AMD EPYC).", "Together these used 5.9 vCPU-minutes.", "Of these, the runs added for a study of the band edges with spin–orbit coupling (methods run: r²SCAN+SOC) used 96 vCPU-seconds.", "A calculation may also rest on runs that weren't added for it."]}}